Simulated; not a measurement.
{"formula": "SrTe", "space_group": "Fm-3m", "property": "refractive index and optical absorption", "method": {"name": "r²SCAN+rVV10 by independent particles, moved to HSE06's gap, without excitons, local fields, phonons or spin–orbit coupling", "program": "dft", "known_error": "In our tests on 54 crystals with direct gaps over 1.2 eV, it missed the refractive index measured below the gap by 3% on average, while Abbe numbers were about a quarter too high, and absorption near the edge was often only half the measured."}, "notes": ["The onsets share the error of HSE06's gap. In our tests on 150 semiconductors to which it gave 1 to 4 eV, HSE06 missed the measured gap by 0.3 eV on average, and was up to about 1 eV too narrow in ionic ones.", "The remaining notes are on the crystal's structure and ground state.", "The gap in r²SCAN+rVV10 is typically 20 to 30% too narrow, by our tests.", "With spin–orbit coupling a gap in r²SCAN+rVV10 is usually too narrow, so it needn't be nearer the real one than the gap without."], "caution": "Some of these results are doubtful; see the notes after them.", "structure": {"cell": {"a": 6.666}, "sites": [["Sr", "4a", 0, 0, 0], ["Te", "4b", 0.5, 0.5, 0.5]], "relaxed_in": "r²SCAN+rVV10", "starting_structure": "a calculated one from the Materials Project"}, "values": {"refractive_index_at_long_wavelengths": 2.32, "electronic_permittivity": 5.38, "refractive_index_at_589_nm": 2.48, "abbe_number": null, "onset_of_direct_absorption_at_1_per_μm_eV": 3.26, "onset_above_band_gap_eV": 0.82, "onset_of_direct_absorption_at_10_per_μm_eV": 3.37, "direct_absorption_at_589_nm_per_μm": 0, "efficiency_of_an_ideal_solar_cell_0.5_μm_thick_by_direct_absorption_percent": 1.8}, "measured": ["Measured: refractive index 2.41 (at 589 nm)."], "ground_state": {"method": "r²SCAN+rVV10", "program": "dft", "energy_above_hull_meV_per_atom": 0, "magnetic_order": "none"}, "notes_on_the_results": {"notes": ["Every transition is moved up by 0.43 eV, which makes the least direct gap 3.26 eV, as in HSE06. The band gap in HSE06 is 2.44 eV, and without phonons nothing is absorbed between the two.", "The transition across r²SCAN+rVV10's least direct gap, at X, is allowed: its Kane energy 2|p|²/m is 4.8 eV, as a mean over polarisations. That is summed over the 2 transitions within about 0.03 eV of the lowest.", "Up to 10 eV, the mean ε₂, smoothed, has a peak of 9.5 at 5.9 eV.", "The index rises by 0.1452 from 656 to 486 nm, for an Abbe number of 10.2, which doesn't count, since the crystal absorbs at or near those wavelengths.", "Sunlight (AM1.5G) offers 6.9 mA/cm² above the band gap of 2.44 eV, of which a film 500 nm thick on a mirror, with no reflection at its front, absorbs 0.9. With only the radiative loss of a perfect absorber with that gap, a film's efficiency would be 1.8%. That counts only direct absorption. With so indirect a gap a real film also absorbs with a phonon's help, as silicon does, and could be far more efficient.", "Spin–orbit coupling, which is left out, narrows the least direct gap by 0.26 eV, and may move the onsets by as much."]}, "run_times": {"this_property": ["HSE06 single point with band energies (2 atoms, 5×5×5 k-mesh, bands at 1 k-point): 7 s on 16 vCPUs (AMD EPYC).", "r²SCAN+rVV10 single point with independent-particle optics, 2 runs (2 atoms, 6×6×6 k-mesh): 5 s (1 k-point for the optics, 11 empty bands) and 7 s (19 empty bands) on 4 vCPUs (AMD EPYC).", "Together these used 2.7 vCPU-minutes."]}}